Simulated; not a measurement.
{"formula": "FeCr4F12", "space_group": "Immm", "property": "plasma frequency and Fermi velocity", "method": {"name": "r²SCAN+U (U = 2.5 eV on Fe and 1 eV on Cr)", "program": "The DFT code and BoltzTraP2 26.3.1", "known_error": "In our tests on 28 metals, its plasma frequencies missed the measured ones by 13% in the median and were mostly too high, most of all in the magnets Fe and FeSn, at 1.7 and 2.6 times the measured."}, "notes": ["BoltzTraP2 interpolated the bands from 4056 irreducible k-points. The sums over the Fermi surface are at 300 K, without spin–orbit coupling. The plasma frequency is Drude's, unscreened. All electrons are taken to have one mean free path λ, which isn't calculated. Correlations that make electrons heavier are left out.", "These figures depend on the U, and this method can leave a real Mott insulator metallic.", "These are the figures of the magnetic order that is given, and can change much with that order.", "The remaining notes are on the crystal's structure and ground state.", "r²SCAN+U can choose the wrong magnetic order, or give one to a crystal that really has none."], "caution": "Some of these results are doubtful; see the notes after them.", "structure": {"cell": {"a": 7.339, "b": 7.767, "c": 7.851}, "sites": [["Fe", "2a", 0, 0, 0], ["Cr", "8k", 0.25, 0.25, 0.25], ["F", "8l", 0, 0.3047, 0.3002], ["F", "8m", 0.1803, 0, 0.238], ["F", "8n", 0.1816, 0.2247, 0]], "relaxed_in": "r²SCAN+U (U = 2.5 eV on Fe and 1 eV on Cr)", "starting_structure": "a calculated one from the Alexandria database"}, "values": {"plasma_frequency_eV": 1.46, "rms_fermi_velocity_1e5_m_per_s": 2.29, "resistivity_times_mean_free_path_1e-16_ohm_m2": 55.2, "lowest_plasma_frequency_eV": 0.03, "highest_plasma_frequency_eV": 1.89, "resistivity_times_mean_free_path_along_best_axis_1e-16_ohm_m2": 35.3, "resistivity_times_mean_free_path_along_worst_axis_1e-16_ohm_m2": null}, "ground_state": {"method": "r²SCAN+U", "program": "dft", "energy_above_hull_meV_per_atom": 96, "magnetic_order": "antiferromagnetic", "kind_of_order_is_decided_in_this_method": false}, "notes_on_the_results": {"notes": ["The plasma frequency is 1.89 eV along c, 1.68 along b and 0.03 along a, with a root mean square of 1.46. On their own k-mesh, these sums have 0.20 states per eV and atom at the Fermi level.", "The resistivity times λ is 35.3 × 10⁻¹⁶ Ω m² along c, 38.5 along b and 96000 along a, with a harmonic mean of 55.2. A product of over 999 isn't given as a value, since it is only rough, and the k-mesh's noise can make it far too low.", "A plasma frequency under 0.2 eV may be mostly the k-mesh's noise.", "The remaining notes are on the crystal's structure and ground state.", "The lowest calculated mixture of competing phases rests on the fitted energy of Fe, with which that metal's compounds are usually off by 0.1 eV for each of its atoms, and seldom by over 0.3. Alloys and other metal-rich compounds of Fe are left out in r²SCAN+U, and one of them might lower the mixture.", "The magnetic order is undecided, since the lowest states are too close to rank with confidence.", "The ground state's Fermi level lies about 0.6 eV above a gap of about 1.6 eV, with 4 electrons between them for every 34 atoms.", "The crystal comes out as a metal with its U, which suits insulators: a U favours moments, and an order of charges or orbitals that would open a gap can be missed."]}, "run_times": {"this_property": ["r²SCAN+U single point with band energies, 15 runs (34 atoms, 250 k-points, spin-polarised): from 2.3 min (bands at 42 k-points) to 26 min (bands at 1,014 k-points) on 16 vCPUs (AMD EPYC), summing to 2.3 h.", "BoltzTraP2, band interpolation and Boltzmann transport, 5 runs (34 atoms, 8 bands): from 2 s (91 irreducible k-points) to 15 s (1,458 irreducible k-points) on 4 vCPUs (AMD EPYC), summing to 28 s.", "BoltzTraP2, band interpolation and Boltzmann transport (34 atoms, 8 bands, 4,056 irreducible k-points): 61 s on 32 vCPUs (AMD EPYC).", "Together these used 38 vCPU-hours."]}}